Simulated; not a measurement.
{"step": "CH3OH* → CH2OH* + H*", "face": "C54-TiSi₂(111)", "about": "Part of a network of reactions for the thermal atomic layer deposition of TiSi2 on itself. The slab was cut from the crystal at rev-vdW-DF2's lattice (a = 4.805, b = 8.267, c = 8.541 Å), and is 6.9 Å thick, with its lowest 42% of atoms held and Si outermost. In rev-vdW-DF2 it had the lowest surface energy of 26 endings of 9 low-index faces that aren't polar, each in its smallest cell, at chemical potentials midway between those of the film's equilibria with its two neighbouring solids. In rev-vdW-DF2's tests of this slab with Cl, CO and an adatom, a finer k-mesh than the energies' moved an energy of adsorption by up to 0.01 eV (1.1%), a wider cell (where the site was the same) by 0.006 eV (0.5%), and more held layers by 0.04 eV (3.5%), where the percentages are of those energies' mean size. The film is taken to be this form of the crystal, though it may grow in another, or be amorphous.", "method": "Plane-wave PAW DFT in our DFT code. rev-vdW-DF2 made the structures and vibrations, from starts that learned potentials proposed, and r²SCAN+rVV10, optB88-vdW and RPBE are single points on those structures. optB88-vdW is close kin to rev-vdW-DF2, so their agreement shows little, and RPBE has no dispersion, so it binds large fragments too weakly. A star marks what is adsorbed. Each fragment is alone in its cell on a clean face, where a film that grows is crowded and rough. Energies are electronic, with no zero-point energy unless they say so. The slab is Ti24Si48, with its lowest 30 atoms held, in a cell of 1.36 nm² by 22.5 Å, with a dipole correction. Its k-mesh is 2×2 shifted for structures and 3×3 for energies, which are extrapolated from a Gaussian smearing of 0.2 eV. Each energy had a search for lower electronic states. rev-vdW-DF2's also tested for a magnet, and the other methods have spin only where it found one. Wavenumbers are with the slab held still, so by the reduced mass the stretch of a bond to one of its atoms is too low, by up to about half where that atom is much the lighter. Reactants and products are each at their lowest found, and apart, from runs that aren't among those timed here. Free molecules and solids were relaxed in rev-vdW-DF2 too, in cells and meshes of their own, and each method has one cutoff for them and the slab. Atoms count as bonded within 1.22 times the sum of their covalent radii plus 0.1 Å, and hollows of different stacking aren't told apart.", "search": "The learned potential PET-MAD began 18 scans and 40 guesses with the bonds half made, and refined the lowest, which it also tried at 24 other places. Another learned potential climbed from 32 copies of the lowest tops. DFT tried 3 of the lowest paths, and a lower one may exist. Moves between sites and conformers are taken to be faster than the step. One calculator jumped between all these structures, which is the likely cause of any warning on its trajectory's energy.", "known_errors": ["Against 15 barriers of small molecules on Ru, Rh, Ir and NiAl, derived from measurements (three are those of functionals that match molecular beams, one of them RPBE), the mean absolute error was 0.41 eV (46% of the mean size) in rev-vdW-DF2, 0.50 (55%) in r²SCAN+rVV10, 0.35 (39%) in optB88-vdW and 0.16 (18%) in RPBE. On average rev-vdW-DF2 put the 7 from the gas 0.56 eV (77%) too low, the 5 splittings on the surface 0.29 eV (31%) too low and the 3 recombinations 0.28 eV (22%) too high. In rev-vdW-DF2, 29 differences between them of over 0.2 eV (0.87 on average) were 58% off, and 86% had the right sign. So rev-vdW-DF2 missed our pass mark (0.2 eV and 25%, with differences under 50% off and 85% right in sign). RPBE met it. Trends between faces are barely tested. No measured case had a halogen, a precursor or a large ligand, or was on Mo or a silicide.", "A random 162 steps were searched again on PET-MAD alone, about three times as hard and from another seed. In rev-vdW-DF2 its top was over 0.1 eV lower (about 14% of a typical barrier) in 24, and that much higher in 11. Only 10 of the lower ones were converged saddles that lead to the products, and those were at most 0.5 eV lower.", "As a test of the program alone, VASP made r²SCAN+rVV10 single points on the same structures for 1099 steps of smaller fragments without spin. Its barriers differed from our DFT code's by a mean 0.004 eV (0.6% of their mean size), and by at most 0.03."], "outcome": "The top is a saddle that was converged on DFT's forces, with a negative curvature along its mode. DFT relaxations from its two sides gave the structures before and after it. Those could stop at 0.05 eV/Å, so either may be a shelf and no true minimum.", "top_above_the_reactants_eV": {"rev-vdW-DF2": 1.38, "r²SCAN+rVV10": 1.49, "optB88-vdW": 1.47, "RPBE": 1.48, "range": "0.11 eV, 8% of their mean size (0.11 eV without RPBE)"}, "top_above_the_free_molecule_eV": {"rev-vdW-DF2": 0.9, "r²SCAN+rVV10": 0.93, "optB88-vdW": 0.97, "RPBE": 1.57, "range": "0.67 eV, 61% of their mean size (0.07 eV without RPBE)", "signs": "agree"}, "reaction_energy_eV": {"rev-vdW-DF2": 0.19, "r²SCAN+rVV10": 0.19, "optB88-vdW": 0.22, "RPBE": 0.31, "range": "0.12 eV, 53% of their mean size (0.03 eV without RPBE)", "signs": "agree"}, "rates": {"about": "By transition-state theory, at kT/h over the highest in free energy of the top and the two sides, with no tunnelling, diffusion or count of equivalent paths. Where two fragments meet, a constant is per site, and is to be multiplied by both coverages. The adsorbate's atoms vibrate harmonically on a rigid slab, with imaginary modes and those under 50 cm⁻¹ raised to that, which understates the entropy of what is loosely bound.", "°C": [200, 300, 400], "forward": {"rev-vdW-DF2_zero_point_change_to_the_top_eV": -0.17, "rev-vdW-DF2_prefactor_over_the_top_at_300_°C_per_s": "1.3e+12", "log10_rate_constant_per_s": {"rev-vdW-DF2": [-0.8, 1.4, 3.1], "r²SCAN+rVV10": [-1.9, 0.5, 2.3], "optB88-vdW": [-1.8, 0.7, 2.4], "RPBE": [-1.8, 0.6, 2.4], "range": [1.1, 0.9, 0.8], "range_without_RPBE": [1.1, 0.9, 0.8]}}, "backward": {"rev-vdW-DF2_zero_point_change_to_the_top_eV": -0.04, "rev-vdW-DF2_prefactor_over_the_top_at_300_°C_per_s": "8.0e+12", "log10_rate_constant_per_s": {"rev-vdW-DF2": [0.5, 2.7, 4.3], "r²SCAN+rVV10": [-0.6, 1.8, 3.5], "optB88-vdW": [-0.1, 2.2, 3.8], "RPBE": [0.8, 3.0, 4.5], "range": [1.4, 1.2, 1.0], "range_without_RPBE": [1.1, 0.9, 0.8]}}, "from_the_gas": {"about": "Of an ideal gas that is trapped at every collision, and then either leaves or takes this step, on 15 sites a nm².", "collisions_per_site_and_s_at_10_Pa": [14000.0, 13000.0, 12000.0], "log10_chance_per_collision": {"rev-vdW-DF2": [-12.8, -11.2, -10.0], "r²SCAN+rVV10": [-13.0, -11.4, -10.2], "optB88-vdW": [-13.4, -11.7, -10.5], "RPBE": [-19.8, -17.0, -15.0], "range": [7.0, 5.8, 5.0], "range_without_RPBE": [0.6, 0.5, 0.5]}}}, "in_rev-vdW-DF2": {"apart": {"CH3OH*": "O to 1 Ti", "CH2OH*": "C to 1 Si; O to 1 Ti", "H*": "H to 1 Si and 1 Ti"}, "along_the_path": {"before": {"eV_against_the_top_on_the_structures_mesh": -1.33, "parting_C1–H3_Å": 1.1, "bonded": "O to 1 Si"}, "top": {"eV_against_the_top_on_the_structures_mesh": 0.0, "parting_C1–H3_Å": 1.67, "bonded": "C to 1 Ti; H to 1 Si and 1 Ti; O to 1 Si"}, "after": {"eV_against_the_top_on_the_structures_mesh": -0.77, "parting_C1–H3_Å": 2.67, "bonded": "C to 1 Si; H to 1 Si and 1 Ti"}}, "at_the_top": {"bonds_to_the_slab_Å": {"C1–Ti(s)": [2.46], "H3–Si(s)": [1.73], "H3–Ti(s)": [1.83], "O5–Si(s)": [2.14]}, "own_bonds_Å": {"C1–H2": 1.1, "C1–H4": 1.1, "C1–O5": 1.48, "O5–H6": 0.98}, "bader_charge_e": -0.69, "bader_charges_e": {"C1": 0.12, "H2": 0.05, "H3": -0.35, "H4": 0.03, "O5": -1.1, "H6": 0.56}, "work_function_eV": {"clean": 4.68, "with_it": 4.35}, "d_band_centre_of_the_bonded_atoms_when_clean_eV": 1.13, "largest_move_of_a_slab_atom_Å": 0.14, "wavenumbers_cm-1": "656i 91 110 187 277 379 547 635 821 834 1036 1141 1278 1391 1519 2955 3034 3557", "structure_Å": "C1 0.00 0.00 1.57; H2 -0.77 0.76 1.72; H3 1.19 -0.42 0.48; H4 0.83 0.19 2.26; O5 -0.64 -1.28 1.94; H6 0.05 -1.98 1.98; Ti(s) 0.19 0.30 -0.87; Si(s) 2.14 -1.22 -0.72; Si(s) -1.45 -1.47 -0.03"}}, "notes": ["No barrier was sought between the gas and its adsorbed state."], "run_times": ["a search for a fragment's poses with the learned potential PET-MAD (78 atoms): 182 s on 16 vCPUs (AMD EPYC).", "a search for a step's saddles with the learned potential PET-MAD (78 atoms): 732 s on 16 vCPUs (AMD EPYC).", "rev-vdW-DF2 search for a saddle and its ends in our DFT code, with the learned potential PET-MAD choosing the steps (78 atoms): 805 s on 16 vCPUs (AMD EPYC).", "rev-vdW-DF2 relaxation of a slab in our DFT code (72 atoms): 25 s on 16 vCPUs (AMD EPYC).", "rev-vdW-DF2 single point on a slab in our DFT code, with a search for lower electronic states, 3 runs (72 to 78 atoms): 15 to 822 s each on 16 vCPUs (AMD EPYC, Intel Xeon).", "r²SCAN+rVV10 single point on a slab in our DFT code, with a search for lower electronic states, 2 runs (72 to 78 atoms): 68 to 108 s each on 16 vCPUs (AMD EPYC).", "optB88-vdW single point on a slab in our DFT code, with a search for lower electronic states, 2 runs (72 to 78 atoms): 23 to 62 s each on 16 vCPUs (AMD EPYC).", "RPBE single point on a slab in our DFT code, with a search for lower electronic states, 2 runs (72 to 78 atoms): 31 to 193 s each on 16 vCPUs (AMD EPYC, Intel Xeon).", "searches for saddles and their ends with a learned potential, and not DFT (78 atoms): 9 s on one shared H100.", "rev-vdW-DF2 force constants of an adsorbate by finite differences in our DFT code (78 atoms): 1,216 s on 16 vCPUs (Intel Xeon)."]}